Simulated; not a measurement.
{"formula": "C4H10N2O", "space_group": "P2_1/c", "property": "orbital make-up of the electronic states", "method": {"name": "r²SCAN+rVV10, with Löwdin's projections of the states", "program": "our DFT code", "known_error": "In our tests on 61 crystals, our DFT code and VASP agreed within 0.05 eV on a centre and 1 point on a share nine times in ten, but another choice of orbitals often changes a share by 10 to 60% of itself, and typically moves a centre by 0.1 eV, or by 0.3 for an early metal's d and 0.7 for a metal's p."}, "notes": ["Our DFT code projects the states on free atoms' orbitals, made orthogonal by Löwdin's method, and our own script averages over energy, so counts and shares are approximate.", "A shell's centre is the mean energy of the middle 80% of its filled states, over all its element's atoms, and its marks are the means around their 10% and 90% points. Its count includes its share of the bonds, so a formally empty shell has one too.", "Energies are from the valence-band top, and states are counted down to −12 eV. A shell may have gaps between its marks, so its centre is a mean and needn't be a level. Weight in a distant band can pull a mark far out, and the centre too.", "The shares of the highest filled and the lowest empty state are means over any states that are degenerate with them. Those within 0.3 eV can differ, since a flatter band nearby can outweigh that state.", "The rest of the states lies in shells that aren't named, such as most elements' outer s, or in no orbital, as between the atoms.", "The remaining notes are on the crystal's structure and ground state.", "In a crystal of molecules, the gap in r²SCAN+rVV10 was typically 35 to 45% narrower than by G₀W₀ in our tests."], "caution": "Some of these results are doubtful; see the notes after them.", "structure": {"cell": {"a": 7.396, "b": 7.707, "c": 9.119, "beta": 97.42}, "sites": [["C", "4e", 0.1082, 0.1868, 0.4525], ["C", "4e", 0.1552, 0.1622, 0.8573], ["C", "4e", 0.2434, 0.0152, 0.9513], ["C", "4e", 0.3583, 0.7209, 0.919], ["H", "4e", 0.014, 0.2266, 0.5292], ["H", "4e", 0.0444, 0.0817, 0.3846], ["H", "4e", 0.0317, 0.1147, 0.7898], ["H", "4e", 0.1532, 0.5284, 0.53], ["H", "4e", 0.2304, 0.1339, 0.5172], ["H", "4e", 0.2483, 0.2057, 0.7805], ["H", "4e", 0.2763, 0.6145, 0.2487], ["H", "4e", 0.368, 0.063, 0.0172], ["H", "4e", 0.3997, 0.6328, 0.7155], ["H", "4e", 0.4698, 0.4919, 0.8651], ["O", "4e", 0.3827, 0.6986, 0.0565], ["N", "4e", 0.2848, 0.6299, 0.3597], ["N", "4e", 0.4009, 0.599, 0.8232]], "relaxed_in": "r²SCAN+rVV10", "starting_structure": "a measured one from the Crystallography Open Database"}, "values": {"filled_shells": {"C 2p": {"electrons_per_atom": 2.8, "centre_eV": -4.51, "lower_mark_eV": -8.3, "upper_mark_eV": -2.3}, "H 1s": {"electrons_per_atom": 0.7, "centre_eV": -5.37, "lower_mark_eV": -10.2, "upper_mark_eV": -2.1}, "O 2p": {"electrons_per_atom": 4.8, "centre_eV": -2.55, "lower_mark_eV": -6.6, "upper_mark_eV": -0.7}, "N 2p": {"electrons_per_atom": 4.1, "centre_eV": -4.81, "lower_mark_eV": -9.6, "upper_mark_eV": -0.1}}, "shares_within_0.3_eV_of_the_valence_band_top_percent": {"N 2p": 82, "H 1s": 9, "C 2p": 4, "O 2p": 3, "the rest": 1}, "shares_within_0.3_eV_of_the_conduction_band_bottom_percent": {"C 2p": 37, "H 1s": 16, "N 2p": 15, "O 2p": 10, "the rest": 22}, "shares_of_the_highest_filled_state_percent": {"N 2p": 83, "H 1s": 8, "C 2p": 6, "O 2p": 1, "the rest": 2}, "shares_of_the_lowest_empty_state_percent": {"C 2p": 30, "H 1s": 23, "N 2p": 11, "O 2p": 7, "the rest": 29}}, "ground_state": {"method": "r²SCAN+rVV10", "program": "our DFT code", "energy_above_hull_meV_per_atom": 53, "magnetic_order": "none"}, "notes_on_the_results": {"notes": ["What a shell has below the lowest energy that is counted, as in the 2s bands of N, O and F, is left out, so its count can be short. That limit may run through a band here, so the marks and centres of H 1s may depend on it.", "The remaining notes are on the crystal's structure and ground state.", "Its volume ends 8% smaller than in the measured structure from which it began. The calculation leaves out thermal and zero-point expansion."]}, "run_times": {"this_property": ["Our DFT code, r²SCAN+rVV10 single point with density of states (68 atoms, 48 k-points, 384-point k-mesh for the density of states): 82 s on 16 vCPUs (AMD EPYC)."]}}